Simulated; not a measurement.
{"formula": "La2S3", "space_group": "Pnma", "property": "sound speeds, the Debye temperature, and rough estimates of the thermal conductivity", "method": {"name": "Christoffel's equation for sound, starting from the crystal as relaxed in AM05", "program": "VASP 6.6.1", "run_in": "AM05", "by_quantity": ["Debye temperature, longitudinal speed of sound, transverse speed of sound: AM05, from the elastic constants"], "in_general": "The elastic constants, from strained cells in the ground state's own method, give the speeds and the Debye temperature. Cahill's model gives the conductivity of a glass, and Slack's formula a rough one for the crystal, with no scattering calculated and the anharmonicity guessed from Poisson's ratio. In our test on 51 measured crystals, with r²SCAN's elastic constants, Slack's was typically off by a factor of 2.6, either way. The ground state's own program gives the stresses. Our own scripts fit the elastic constants to them, and apply the published formulas."}, "values": {"longitudinal_sound_speed_of_a_polycrystal_in_km/s": 4.88, "shear_sound_speed_of_a_polycrystal_in_km/s": 2.65, "Debye_mean_of_the_sound_speeds_in_km/s": 2.95, "highest_sound_speed_in_any_direction_in_km/s": 5.19, "lowest_sound_speed_in_any_direction_in_km/s": 2.38, "acoustic_impedance_of_a_polycrystal_in_MRayl": 25.0, "Debye_temperature_from_the_elastic_constants_in_K": 303, "least_lattice_thermal_conductivity_at_300_K_by_Cahill's_model_in_W/(m_K)": 0.63, "lattice_thermal_conductivity_at_300_K_by_Slack's_formula_in_W/(m_K)": 2.9}, "structure": {"cell": {"a": 7.507, "b": 4.122, "c": 15.673}, "sites": [["La", "4c", 0.1452, 0.25, 0.205], ["La", "4c", 0.2637, 0.25, 0.9561], ["S", "4c", 0.0099, 0.25, 0.39], ["S", "4c", 0.1449, 0.25, 0.7801], ["S", "4c", 0.371, 0.25, 0.5674]], "relaxed_in": "AM05", "starting_structure": "a measured one from the Crystallography Open Database"}, "notes_on_the_results": {"notes": ["Sound, from the elastic constants by VASP's AM05: in a polycrystal 4.88 km/s lengthwise and 2.65 in shear, from a bulk modulus of 73.9 GPa, a shear modulus of 36.0 GPa and a density of 5.12 g/cm³. Its acoustic impedance is 25.0 MRayl.", "The three waves' speeds in km/s are 4.48, 2.86 and 2.68 along a; 5.19, 2.86 and 2.68 along b; 4.73, 2.68 and 2.68 along c. Over all directions they range from 2.38 to 5.19.", "Debye temperature: 303 K, from a mean speed of 2.95 km/s, which is over the single crystal's directions and weights the slowest waves most.", "Cahill's model gives 0.63 W/(m K) at 300 K for the conductivity that its lattice would have as a glass, which is roughly the least that it could have.", "Slack's formula gives 2.9 W/(m K) at 300 K, for 20 atoms in the primitive cell and a Grüneisen parameter of 1.72, which is only guessed from Poisson's ratio, 0.29. No scattering of phonons was calculated."]}, "run_times": {"this_calculation": ["The learned potential PET-OMat, finite-difference Hessian to precondition DFT's relaxation, 7 runs (20 atoms): 9 to 14 s each on 4 vCPUs (AMD EPYC), summing to 85 s.", "VASP, AM05 relaxation in a fixed cell for the elastic constants, 7 runs (20 atoms, 112 k-points): from 5.5 min (2 steps) to 14 min (5 steps) on 32 vCPUs, summing to 67 min.", "Together these used 36 vCPU-hours."]}}